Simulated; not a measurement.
{"formula": "Cs3ZnH5", "space_group": "I4/mcm", "property": "point defect", "of": {"defect": "In on Zn's site"}, "method": {"name": "r²SCAN supercell at one k-point, searched from several starting structures in PBEsol, corrected for its size, and set against HSE06's band edges", "program": "VASP 6.6.1, with our DFT code for the band edges and the permittivity, and pydefect 0.10.1 for the correction"}, "notes": ["Charges from +1 to −1 were calculated, in a supercell of 72 atoms whose images lie 11.7 Å apart. There, at one mean-value k-point, away from Γ, VASP relaxed eleven defect structures with PBEsol, and then, with r²SCAN, the best at each charge that the defect held. A relaxation stops, often at its first step in the second functional, once it is predicted to gain under 4 meV more in the first or 8 meV in the second, and that gain is counted. One that runs out of steps may have up to 50 meV left. The size correction (after Kumagai and Oba) uses a static permittivity of 8.0 to 8.6 by axis.", "The remaining notes are on the crystal's structure and ground state.", "The gap in r²SCAN is typically 20 to 30% too narrow, by our tests."], "caution": "Some of these results are doubtful; see the notes after them.", "structure": {"cell": {"a": 8.246, "c": 12.206}, "sites": [["Cs", "4a", 0, 0, 0.25], ["Cs", "8h", 0.1781, 0.6781, 0], ["Zn", "4b", 0, 0.5, 0.25], ["H", "4c", 0, 0, 0], ["H", "16l", 0.1149, 0.6149, 0.3297]], "relaxed_in": "r²SCAN", "starting_structure": "a calculated one from the Materials Project"}, "values": {"host_band_gap_eV": 3.71, "stable_charges": [1, -1], "further_charges_may_be_stable": true, "transition_levels": [{"charges": "+1/-1", "above_valence_band_eV": 2.67, "below_conduction_band_eV": 1.04}], "formation_energy_with_fermi_level_at_valence_band_top_eV": {"+1": -0.7, "0": 2.0, "-1": 4.64}, "formation_energy_with_fermi_level_in_mid_gap_eV": 1.15, "growth_for_these_energies": {"chemical_potentials_from_elements_at_0_K_eV": {"In": -0.51, "Zn": -0.31}, "in_equilibrium_with": ["elemental Cs", "solid Cs₂ZnH₄ from the Materials Project", "solid Cs₂In₃ from the Materials Project"]}, "capture_of_a_carrier": {"charge_before": -1, "captures": "hole", "zero_phonon_line_eV": 2.64, "relaxation_energy_eV": 1.01, "mean_phonon_energy_meV": 93, "huang_rhys_factor": null, "classical_barrier_to_nonradiative_capture_eV": 0.66, "emission_peak_if_radiative_eV": 1.63, "emission_width_at_300_K_eV": 0.74}}, "ground_state": {"method": "r²SCAN", "program": "our DFT code", "energy_above_hull_meV_per_atom": 0, "magnetic_order": "none"}, "notes_on_the_results": {"notes": ["Aligned by the mean electrostatic potential, HSE06's valence-band top lies 0.46 eV below r²SCAN's, and its conduction-band bottom 0.15 eV above r²SCAN's, whose gap is 3.10 eV with the supercell's settings. Unless it is said below, a deep level stays put while those edges move, so its depth changes by that edge's shift.", "The level (+1/−1) takes more than one electron at once, but there the charge 0 lies 0.03 eV higher, so near that a negative U isn't shown.", "At a charge of +1, it has 4 H at 1.75 Å, where Zn had 4 H at 1.66 Å. At a charge of −1, it has 4 H at 1.92 to 2.17 Å, where Zn had 4 H at 1.66 Å, and lies 0.6 Å off the site, and 2 H atoms have moved 1.0 Å off their sites.", "By these energies the crystal can't form from H₂ at 1000 K and 1 bar (−0.71 eV for H), so the growth that needs the least of that gas is taken, whether or not it is the best.", "At a charge of −1 the defect can capture a hole from the valence-band top, which frees 2.64 eV. The atoms then move, by 6.3 amu^½ Å in mass-weighted distance, and give 1.01 eV to phonons, so the emission peaks at 1.63 eV. Of that relaxation, 0.34 eV is the correction for the cell's size, mostly for the ions' polarisation beyond it. The motion and its forces are only those within the cell. By the forces that set off that motion, the phonons' mean energy is 93 meV, and so the Huang–Rhys factor is 11. That makes the band 0.72 eV wide at half its height in the cold, and 0.74 eV at 300 K. The two states' parabolas cross 0.66 eV up, which is the classical barrier to capture without light. Any error in HSE06's gap passes into these energies. This capture is at the level (0/−1), 2.64 eV above the valence-band top and 1.07 eV below the conduction-band bottom. That isn't among the levels above, since the state at a charge of 0 misses being stable by 0.03 eV where it comes nearest. In that state, with one unpaired electron and 44% of the atoms' spin on one In, it has 4 H at 1.83 to 1.93 Å, where Zn had 4 H at 1.66 Å, and lies 0.3 Å off the site. Stiff modes rule the phonons' mean energy, and far softer ones the atoms' motion, so that Huang–Rhys factor can't be trusted. In our tests in GaN, this method's emission peaks were 0.15 to 0.9 eV too low.", "With the Fermi level less than 0.70 eV above the valence-band top its energy is below zero, so it would form until it had pushed the Fermi level back.", "Only the nearest neighbours are listed, so longer bonds may be left out. HSE06 often makes so wide a gap too narrow, by a few tenths of an eV or, in the widest, by over 2 eV, so levels may lie further from one edge or both than is given, and one just inside the true gap may be missed. The edges' error also passes into the formation energies of charged states, and of those with a shallow or localised carrier."], "on_the_method": {"known_error": "Twenty donors' levels were 0.15 eV from measured ones on average, but the seven deeper than 0.1 eV were 0.4 off and the worst 1.4; formation energies were 0.5 eV off for Schottky and Frenkel pairs, nearly all in halides, and a like calculation of neutral oxygen vacancies was 0.8 eV off."}}, "run_times": {"this_property": ["Our DFT code, r²SCAN single point (18 atoms, 3×3×3 k-mesh): 7 s on 4 vCPUs (AMD EPYC).", "Our DFT code, HSE06 single point (18 atoms, 16 k-points): 36 s on 16 vCPUs (AMD EPYC).", "Our DFT code, r²SCAN single point with band energies (18 atoms, 75 k-points, bands at 4 k-points): 10 s on 4 vCPUs (AMD EPYC).", "Our DFT code, r²SCAN DFPT Γ-point phonons, permittivity and Born charges with their ground state (18 atoms, 3×3×3 k-mesh, further k-points of its own for the field's response): 28 s on 16 vCPUs (AMD EPYC).", "pydefect, finite-size charge corrections, 11 runs: 2 s each on 4 vCPUs (AMD EPYC), summing to 22 s.", "Its runs, timed or not, include those on the perfect crystal, and any on an element, but not those behind its hull of competing phases."]}}